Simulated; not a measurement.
{"formula": "Zr3Zn3O", "space_group": "Fd-3m", "property": "magnetic moments under pressure", "method": {"name": "r²SCAN, from cells of slightly less and more volume with the shape and atoms relaxed, at 0 K", "program": "dft", "known_error": "In our tests of r²SCAN on three strongly magnetic metals, the net moment's fall with pressure was within 12% of the measured one in two of them, but three times too small in YFe₂, and in 29 crystals whose d ln m/d ln V was 1 or more, another meta-GGA found no magnetic order in half, and typically differed by a factor of two in the rest."}, "caution": "The crystal's structure or ground state is in some doubt; see the notes after the results.", "values": {"log_moment_slope_with_log_volume": null, "hydrostatic_bulk_modulus_GPa": 135}, "structure": {"origin_choice": 2, "cell": {"a": 12.08}, "sites": [["Zr", "48f", 0.4379, 0.125, 0.125], ["Zn", "16c", 0, 0, 0], ["Zn", "32e", 0.206, 0.206, 0.206], ["O", "16d", 0.5, 0.5, 0.5]], "relaxed_in": "r²SCAN", "starting_structure": "a calculated one from the Alexandria database"}, "ground_state": {"method": "r²SCAN", "program": "dft", "energy_above_hull_meV_per_atom": 14, "magnetic_order": "ferromagnetic", "kind_of_order_is_decided_in_this_method": false}, "notes_on_the_results": {"notes": ["With 2% less and more volume (steps of 0.02 in ln V), and the shape and atoms relaxed, in the same magnetic order, the pressure changes by +2.82 and −2.57 GPa, which is a bulk modulus of 135 GPa.", "The moments are too weak for a slope, at 0.049 μB per atom. From the squeezed cell to the stretched one, the integral of the spin density's size is 0.050, 0.049 and 0.047 μB per atom.", "The remaining notes are on the crystal's structure and ground state.", "DFT often gives a metal weak moments that the real one lacks, so this one's may not be real."]}, "run_times": {"this_property": ["r²SCAN relaxation in a fixed cell, 3 runs (28 atoms, 6×6×6 k-mesh, spin-polarised, 3 steps): 44 to 83 s each on 16 vCPUs (AMD EPYC), summing to 3.1 min."]}}